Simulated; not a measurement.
{"series": "The In–Li system: Hall coefficients", "what_changes": "the structure, and the share of Li where the formulas differ", "about": "These values are gathered from the members' own records, and the series may have further members that aren't given here. A pair of members is compared in the methods that have both. The methods disagree on it if two put it in opposite orders, each by more than any stated margin, and it's otherwise too close to tell if one is within that margin. Signs are counted likewise. A percentage is null where the mean size is within the margin. Agreement between methods doesn't show that they're right.", "quantities": [{"quantity": "the mean weak-field Hall coefficient at 295 K, for equal mean free paths, in 1e-10 m³/C", "methods_and_checks": ["Plane-wave PAW DFT, on perfect crystals at zero pressure, some of which may really be disordered, or stable only at another pressure or temperature. The main method is r²SCAN. Every method takes the main one's 0 K lattice. The transport is semiclassical, and the scattering isn't calculated: all states are assumed to have equal paths. The mean is a third of the Hall tensor's trace, and is negative for electrons. Our Hall coefficients missed their lab check, which was fixed beforehand for equal paths. In 15 nonmagnetic compounds at room temperature, two of them silicides and none an aluminide, the main method's differed from the measured ones by a median 59%, with one sign wrong, and 5 of 14 elements' signs were wrong too. For equal times the compounds' differed by 57%, with no sign wrong. With the phonons' own scattering they differed by 39%, with no sign wrong, in the 14 that gave a value. Most of the measurements are of films or were read off figures, and three doubtful ones were left out. Other studies of three of our worst misses, which we looked for only afterwards, differ from those used by up to tenfold and lie nearer to ours, so these figures may overstate our errors up to twofold."], "members": [{"member": "LiIn (Fd-3m)", "note": "Its lattice has imaginary harmonic phonons at 295 K in r²SCAN, PBEsol and RPBE, of up to 3.7i meV. Whether the real crystal keeps this structure wasn't calculated. In r²SCAN and RPBE the program warned that its phonons hadn't converged with their meshes. The mean Hall coefficient's sign depends on the scattering: r²SCAN's for equal paths is the opposite of that for equal times, and so may be wrong. In r²SCAN its bands' parts of the mean Hall coefficient for equal paths nearly cancel, so unequal scattering could change even its sign.", "r²SCAN": -1.3, "PBEsol": -6.41, "LAK": -1.14, "HSE06": -0.666, "r²SCAN with spin–orbit coupling": -3.88}, {"member": "Li5In4 (P-3m1)", "r²SCAN": 7.59, "PBEsol": 7.92, "LAK": 7.75, "HSE06": 7.76, "r²SCAN with spin–orbit coupling": 7.72}, {"member": "Li3In2 (R-3m)", "r²SCAN": 3.58, "PBEsol": 3.49, "LAK": 3.65, "HSE06": 3.61, "r²SCAN with spin–orbit coupling": 3.61}, {"member": "Li2In (Cmcm)", "r²SCAN": 2.58, "PBEsol": 2.52, "LAK": 2.5, "HSE06": 2.61, "r²SCAN with spin–orbit coupling": 2.43}], "agreement": {"margin": 0.05, "all methods": {"on_each_member's_sign": {"agree": 4, "disagree": 0}, "on_each_pair's_order": {"agree": 6, "disagree": 0}}, "PBEsol against r²SCAN": {"on_each_member's_sign": {"agree": 4, "disagree": 0}, "on_each_pair's_order": {"agree": 6, "disagree": 0}, "mean_difference": -1.23, "mean_absolute_difference_as_percent_of_the_mean_size": 37.1, "mean_absolute_difference_in_changes_between_members_as_percent_of_their_mean_size": 59.1}, "LAK against r²SCAN": {"on_each_member's_sign": {"agree": 4, "disagree": 0}, "on_each_pair's_order": {"agree": 6, "disagree": 0}, "mean_difference": 0.0775, "mean_absolute_difference_as_percent_of_the_mean_size": 3.1, "mean_absolute_difference_in_changes_between_members_as_percent_of_their_mean_size": 2.9}, "HSE06 against r²SCAN": {"on_each_member's_sign": {"agree": 4, "disagree": 0}, "on_each_pair's_order": {"agree": 6, "disagree": 0}, "mean_difference": 0.216, "mean_absolute_difference_as_percent_of_the_mean_size": 5.7, "mean_absolute_difference_in_changes_between_members_as_percent_of_their_mean_size": 7.1}, "r²SCAN with spin–orbit coupling against r²SCAN": {"on_each_member's_sign": {"agree": 4, "disagree": 0}, "on_each_pair's_order": {"agree": 6, "disagree": 0}, "mean_difference": -0.643, "mean_absolute_difference_as_percent_of_the_mean_size": 19.2, "mean_absolute_difference_in_changes_between_members_as_percent_of_their_mean_size": 30.0}}}, {"quantity": "the mean weak-field Hall coefficient at 295 K, for equal relaxation times, in 1e-10 m³/C", "methods_and_checks": ["Plane-wave PAW DFT, on perfect crystals at zero pressure, some of which may really be disordered, or stable only at another pressure or temperature. The main method is r²SCAN. Every method takes the main one's 0 K lattice. The transport is semiclassical, and the scattering isn't calculated: all states are assumed to have equal times. The mean is a third of the Hall tensor's trace, and is negative for electrons. Our Hall coefficients missed their lab check, which was fixed beforehand for equal paths. In 15 nonmagnetic compounds at room temperature, two of them silicides and none an aluminide, the main method's differed from the measured ones by a median 59%, with one sign wrong, and 5 of 14 elements' signs were wrong too. For equal times the compounds' differed by 57%, with no sign wrong. With the phonons' own scattering they differed by 39%, with no sign wrong, in the 14 that gave a value. Most of the measurements are of films or were read off figures, and three doubtful ones were left out. Other studies of three of our worst misses, which we looked for only afterwards, differ from those used by up to tenfold and lie nearer to ours, so these figures may overstate our errors up to twofold."], "members": [{"member": "LiIn (Fd-3m)", "note": "Its lattice has imaginary harmonic phonons at 295 K in r²SCAN, PBEsol and RPBE, of up to 3.7i meV. Whether the real crystal keeps this structure wasn't calculated. In r²SCAN and RPBE the program warned that its phonons hadn't converged with their meshes. The mean Hall coefficient's sign depends on the scattering: r²SCAN's for equal paths is the opposite of that for equal times, and so may be wrong. In r²SCAN its bands' parts of the mean Hall coefficient for equal paths nearly cancel, so unequal scattering could change even its sign.", "r²SCAN": 44.8, "PBEsol": 18.8, "LAK": 38.5, "HSE06": 41.7, "r²SCAN with spin–orbit coupling": 36.8}, {"member": "Li5In4 (P-3m1)", "r²SCAN": 5.3, "PBEsol": 5.19, "LAK": 5.65, "HSE06": 5.47, "r²SCAN with spin–orbit coupling": 5.49}, {"member": "Li3In2 (R-3m)", "r²SCAN": 2.92, "PBEsol": 3.07, "LAK": 2.9, "HSE06": 2.92, "r²SCAN with spin–orbit coupling": 2.77}, {"member": "Li2In (Cmcm)", "r²SCAN": 1.32, "PBEsol": 1.49, "LAK": 1.33, "HSE06": 1.31, "r²SCAN with spin–orbit coupling": 0.985}], "agreement": {"margin": 0.05, "all methods": {"on_each_member's_sign": {"agree": 4, "disagree": 0}, "on_each_pair's_order": {"agree": 6, "disagree": 0}}, "PBEsol against r²SCAN": {"on_each_member's_sign": {"agree": 4, "disagree": 0}, "on_each_pair's_order": {"agree": 6, "disagree": 0}, "mean_difference": -6.45, "mean_absolute_difference_as_percent_of_the_mean_size": 48.6, "mean_absolute_difference_in_changes_between_members_as_percent_of_their_mean_size": 59.3}, "LAK against r²SCAN": {"on_each_member's_sign": {"agree": 4, "disagree": 0}, "on_each_pair's_order": {"agree": 6, "disagree": 0}, "mean_difference": -1.49, "mean_absolute_difference_as_percent_of_the_mean_size": 12.3, "mean_absolute_difference_in_changes_between_members_as_percent_of_their_mean_size": 15.0}, "HSE06 against r²SCAN": {"on_each_member's_sign": {"agree": 4, "disagree": 0}, "on_each_pair's_order": {"agree": 6, "disagree": 0}, "mean_difference": -0.735, "mean_absolute_difference_as_percent_of_the_mean_size": 6.0, "mean_absolute_difference_in_changes_between_members_as_percent_of_their_mean_size": 7.4}, "r²SCAN with spin–orbit coupling against r²SCAN": {"on_each_member's_sign": {"agree": 4, "disagree": 0}, "on_each_pair's_order": {"agree": 6, "disagree": 0}, "mean_difference": -2.07, "mean_absolute_difference_as_percent_of_the_mean_size": 16.0, "mean_absolute_difference_in_changes_between_members_as_percent_of_their_mean_size": 18.6}}}, {"quantity": "the transverse magnetoresistance at 295 K, in 10 T and for a path of 10 nm, in %", "methods_and_checks": ["Plane-wave PAW DFT, on perfect crystals at zero pressure, some of which may really be disordered, or stable only at another pressure or temperature. The main method is r²SCAN. Every method takes the main one's 0 K lattice. The transport is semiclassical, and the scattering isn't calculated: all states are assumed to have equal paths. It's a mean over three axes at right angles, and has no lab check."], "members": [{"member": "LiIn (Fd-3m)", "note": "Its lattice has imaginary harmonic phonons at 295 K in r²SCAN, PBEsol and RPBE, of up to 3.7i meV. Whether the real crystal keeps this structure wasn't calculated. In r²SCAN and RPBE the program warned that its phonons hadn't converged with their meshes.", "r²SCAN": 4.7, "PBEsol": 4.2, "LAK": 4.3, "HSE06": 4.5, "r²SCAN with spin–orbit coupling": 4.2}, {"member": "Li5In4 (P-3m1)", "r²SCAN": 1.7, "PBEsol": 2.0, "LAK": 1.7, "HSE06": 1.7, "r²SCAN with spin–orbit coupling": 1.4}, {"member": "Li3In2 (R-3m)", "r²SCAN": 0.82, "PBEsol": 0.84, "LAK": 0.82, "HSE06": 0.82, "r²SCAN with spin–orbit coupling": 0.64}, {"member": "Li2In (Cmcm)", "r²SCAN": 1.8, "PBEsol": 1.8, "LAK": 1.8, "HSE06": 1.8, "r²SCAN with spin–orbit coupling": 1.7}], "agreement": {"margin": 0.01, "all methods": {"on_each_member's_sign": {"agree": 4, "disagree": 0}, "on_each_pair's_order": {"agree": 5, "disagree": 1}}, "PBEsol against r²SCAN": {"on_each_member's_sign": {"agree": 4, "disagree": 0}, "on_each_pair's_order": {"agree": 5, "disagree": 1}, "mean_difference": -0.045, "mean_absolute_difference_as_percent_of_the_mean_size": 9.1, "mean_absolute_difference_in_changes_between_members_as_percent_of_their_mean_size": 20.6}, "LAK against r²SCAN": {"on_each_member's_sign": {"agree": 4, "disagree": 0}, "on_each_pair's_order": {"agree": 6, "disagree": 0}, "mean_difference": -0.1, "mean_absolute_difference_as_percent_of_the_mean_size": 4.4, "mean_absolute_difference_in_changes_between_members_as_percent_of_their_mean_size": 10.2}, "HSE06 against r²SCAN": {"on_each_member's_sign": {"agree": 4, "disagree": 0}, "on_each_pair's_order": {"agree": 6, "disagree": 0}, "mean_difference": -0.05, "mean_absolute_difference_as_percent_of_the_mean_size": 2.2, "mean_absolute_difference_in_changes_between_members_as_percent_of_their_mean_size": 5.1}, "r²SCAN with spin–orbit coupling against r²SCAN": {"on_each_member's_sign": {"agree": 4, "disagree": 0}, "on_each_pair's_order": {"agree": 6, "disagree": 0}, "mean_difference": -0.27, "mean_absolute_difference_as_percent_of_the_mean_size": 12.0, "mean_absolute_difference_in_changes_between_members_as_percent_of_their_mean_size": 11.2}}}]}